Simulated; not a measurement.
{"material": "amorphous SiO₂/largely crystalline HfO₂ with an oxide layer of 75% B and 25% Ga", "family": "dipole layers between amorphous silica and largely crystalline hafnia", "design": {"dopant": "B", "codopant": "Ga", "share": 25}, "added_cations_1e14_per_cm2": {"B": 5.44, "Ga": 1.81}, "method": "Learned potentials made this structure. NEP89 quenched the two films, and PET-MAD relaxed them, and then, with every mass set to 25 u, melted the middle of the stack at 5000 K, held it at 3200 K for 4.5 ps, cooled it to 1400 K in 9 ps and then to 100 K, and relaxed it. r²SCAN at 500 eV (PAW, Γ point, dipole correction) then relaxed it for up to 12 steps, towards 0.12 eV/Å. Atoms tagged 0 stayed where the potentials put them, and those tagged 2 moved as one body. The undoped stacks' and crystalline oxides' values were calculated beforehand in the DFT code, with the same PAW files. A threshold shift is the vacuum step of a blank, which is the same stack with a layer of HfO₂, less this stack's.", "check_against_measurements": "This method missed its check: for six elements, differences between mean shifts were 0.32 V off, where 0.25 was allowed and predicting no change gives 0.44. That supports a large change's direction, and not its size. The other quantities are unchecked. No measured shift was compared for B. No measured shift was compared for Ga.", "limits": "There is no silicon channel, gate metal or fixed charge, and the layer was put at the interface by hand. The potentials have no explicit long-range electrostatics. PET-MAD's energies favour large dipoles more than r²SCAN's do, so it probably exaggerates differences between layers. The slab's free faces can set its gap. The melt's height is fixed by an assumed volume for each oxide, which the added thickness mostly repeats.", "note": "This is one small glass. Its step scatters from glass to glass by 0.6 to 1.2 V, depending on the layer, so only the mean of many is a prediction. A state's shares are as the DFT code divides it among the atoms, and another division would give other shares.", "zero_of_the_shifts": "The blank only adds HfO₂ to HfO₂, which should shift nothing, yet its vacuum step lies 0.26 ± 0.05 V from that of the stack with no layer, for an unknown cause. So the zero of these shifts is unsure by about that much, and those from the blank were mostly more negative than the measured ones.", "threshold_shift_of_all_cells_V": {"mean": 0.026, "standard_error": 0.08, "cells": 128, "mean_from_the_stack_with_no_layer": 0.29}, "r2SCAN": {"vacuum_step_hafnia_less_silica_eV": -0.994, "slab_gap_eV": 4.303, "highest_filled_state_shares": {"O": 0.95, "Si": 0.0, "Hf": 0.04, "B": 0.01, "Ga": 0.0}, "lowest_empty_state_shares": {"O": 0.39, "Si": 0.0, "Hf": 0.6, "B": 0.0, "Ga": 0.0}, "threshold_shift_V": -0.423, "largest_force_left_eV_per_angstrom": 0.453, "dopants": {"B": {"effective_coordination_number": 2.92, "oxygen_bond_angstrom": 1.37, "share_of_its_oxygens_on_Si": 0.06, "share_of_its_oxygens_on_Hf": 0.75}, "Ga": {"effective_coordination_number": 4.22, "oxygen_bond_angstrom": 1.888, "share_of_its_oxygens_on_Si": 0.56, "share_of_its_oxygens_on_Hf": 0.67}}, "Si_O_Si_bridges": 40, "oxygens_on_one_Si": 16, "O_O_bonds": 0}, "structure_from_the_learned_potentials": {"cell_angstrom": [10.5, 10.5, 29.0], "elements": "O O O O O O Si O O O O O Si Si O O Si O O Si O O Si Si O O O Si O Si Si O O O O O Si O O O Si O O Si Si Si O Si Si Si Si Si O O Si Si O O O O O Si O O Si O O O O O O O Hf O Hf Hf O Hf Hf Hf O Hf O O O O O O O Hf Hf O Hf Hf O O O O Hf O O O Hf O O O O Hf O O O O O Hf O O O Hf Hf Hf O Hf O O O Hf Hf O O O O O O O O O O Hf Hf O O O Hf O O O O B O O B B B O O B Ga O O O B O Ga O", "tags": "11011101000011110100001111110101011001101010001011111001111110011000000121112121222212212121211121221121211211122111211112222122112212222121112211111111111111111111", "positions_angstrom": [[9.608, 2.734, 11.471], [9.18, 0.885, 13.531], [5.738, 10.232, 6.445], [4.258, 5.787, 15.236], [6.969, 5.436, 16.881], [4.438, 1.709, 10.798], [6.43, 6.566, 7.673], [2.497, 3.121, 12.058], [1.25, 0.537, 7.558], [0.655, 1.933, 5.437], [3.642, 8.702, 6.883], [6.142, 5.999, 9.195], [3.618, 1.791, 16.276], [4.803, 6.3, 10.103], [10.067, 1.277, 9.213], [3.311, 0.446, 12.755], [0.728, 7.141, 8.074], [2.267, 2.004, 9.521], [9.621, 7.134, 5.527], [8.644, 1.46, 8.412], [10.139, 5.967, 7.831], [3.02, 0.403, 5.765], [2.85, 4.735, 11.576], [7.756, 0.316, 12.913], [8.716, 7.81, 14.12], [7.739, 9.314, 12.263], [10.319, 7.548, 12.038], [10.148, 4.865, 14.56], [0.461, 9.756, 5.332], [7.447, 7.922, 13.071], [0.999, 1.764, 8.594], [3.905, 4.9, 10.357], [2.16, 6.698, 7.422], [0.938, 7.516, 9.636], [7.348, 1.376, 11.755], [4.944, 6.432, 6.958], [1.363, 0.512, 5.941], [7.831, 2.462, 9.411], [6.051, 7.809, 13.864], [7.773, 0.113, 8.186], [3.489, 0.933, 9.702], [8.379, 9.39, 6.015], [7.678, 6.579, 12.138], [7.14, 9.61, 7.072], [4.124, 10.233, 6.822], [3.674, 7.267, 7.594], [7.352, 4.035, 11.479], [10.28, 2.947, 6.422], [1.176, 7.278, 11.2], [10.265, 7.657, 13.656], [2.297, 9.988, 11.847], [8.036, 2.643, 11.007], [0.078, 6.884, 18.025], [0.056, 8.493, 7.478], [9.87, 8.713, 6.026], [3.839, 1.94, 12.313], [0.93, 0.342, 12.0], [2.206, 8.348, 11.932], [3.421, 5.265, 13.015], [0.396, 6.261, 14.21], [5.516, 4.256, 19.176], [9.252, 5.818, 6.475], [8.962, 2.128, 6.96], [5.026, 6.896, 11.552], [7.599, 5.068, 12.688], [9.746, 4.379, 5.831], [3.961, 7.389, 9.189], [6.796, 8.162, 7.736], [7.65, 5.815, 6.88], [4.055, 0.388, 8.316], [0.745, 3.134, 7.738], [2.87, 10.105, 10.344], [5.223, 6.652, 22.138], [8.54, 1.662, 20.112], [6.046, 4.304, 15.636], [8.765, 5.79, 17.665], [5.223, 2.768, 23.611], [6.906, 8.309, 19.422], [3.473, 4.064, 23.241], [4.859, 0.197, 18.59], [1.723, 2.768, 23.613], [6.974, 9.315, 23.239], [10.473, 0.285, 21.853], [6.973, 2.814, 21.657], [7.036, 2.649, 15.632], [5.226, 8.02, 23.609], [5.223, 10.46, 23.663], [7.038, 1.448, 18.066], [3.471, 2.813, 21.656], [6.826, 0.735, 16.035], [3.473, 9.314, 23.239], [8.588, 9.42, 19.718], [6.971, 4.064, 23.241], [9.029, 0.584, 18.562], [5.474, 6.908, 20.003], [2.989, 1.398, 17.723], [3.473, 0.286, 21.849], [10.077, 2.156, 17.93], [8.721, 6.65, 22.139], [10.477, 8.064, 21.652], [4.837, 0.7, 16.331], [8.622, 6.827, 19.828], [10.474, 9.312, 23.24], [0.317, 9.955, 18.739], [3.474, 5.536, 21.852], [2.242, 4.98, 16.144], [5.184, 9.349, 20.042], [1.723, 6.65, 22.137], [4.296, 3.307, 16.182], [2.755, 7.123, 16.771], [8.879, 4.615, 13.57], [8.724, 8.019, 23.61], [8.723, 10.461, 23.668], [6.907, 2.84, 19.548], [5.259, 1.618, 19.995], [2.066, 1.762, 20.122], [10.474, 2.812, 21.659], [0.16, 1.924, 12.853], [10.248, 8.126, 19.57], [1.697, 5.738, 18.075], [1.744, 7.094, 19.898], [5.224, 1.401, 22.138], [3.474, 8.063, 21.654], [1.723, 5.21, 23.664], [5.223, 5.21, 23.666], [2.905, 3.832, 14.519], [1.723, 1.4, 22.14], [8.724, 2.769, 23.614], [10.135, 8.54, 16.203], [8.583, 3.935, 18.675], [8.72, 5.21, 23.667], [6.972, 5.536, 21.851], [3.177, 9.448, 18.528], [6.977, 8.065, 21.653], [1.723, 8.018, 23.608], [6.976, 0.288, 21.851], [1.724, 10.459, 23.666], [3.725, 7.834, 19.605], [10.472, 4.064, 23.243], [3.168, 3.767, 19.412], [8.237, 7.864, 17.432], [3.71, 5.834, 18.704], [8.725, 1.401, 22.142], [10.471, 5.536, 21.853], [1.57, 5.687, 11.321], [1.445, 10.118, 16.046], [0.709, 3.646, 14.139], [4.235, 4.628, 19.14], [6.22, 9.471, 17.82], [0.384, 4.319, 18.497], [3.144, 6.096, 16.022], [2.926, 2.745, 20.278], [8.916, 8.816, 16.716], [6.306, 5.031, 13.721], [4.513, 2.767, 13.494], [9.89, 3.401, 18.401], [1.798, 10.458, 17.783], [2.511, 1.956, 15.118], [6.757, 0.232, 14.159], [9.637, 4.968, 16.076], [0.614, 9.233, 15.506], [0.691, 8.892, 14.174], [4.957, 6.429, 13.339], [8.527, 10.166, 16.689]]}, "structure_after_r2SCAN": {"cell_angstrom": [10.5, 10.5, 29.0], "elements": "O O O O O O Si O O O O O Si Si O O Si O O Si O O Si Si O O O Si O Si Si O O O O O Si O O O Si O O Si Si Si O Si Si Si Si Si O O Si Si O O O O O Si O O Si O O O O O O O Hf O Hf Hf O Hf Hf Hf O Hf O O O O O O O Hf Hf O Hf Hf O O O O Hf O O O Hf O O O O Hf O O O O O Hf O O O Hf Hf Hf O Hf O O O Hf Hf O O O O O O O O O O Hf Hf O O O Hf O O O O B O O B B B O O B Ga O O O B O Ga O", "tags": "11011101000011110100001111110101011001101010001011111001111110011000000121112121222212212121211121221121211211122111211112222122112212222121112211111111111111111111", "positions_angstrom": [[9.543, 2.473, 11.626], [9.019, 0.553, 13.552], [5.738, 10.232, 6.445], [4.167, 5.421, 15.355], [6.74, 4.763, 16.828], [4.436, 1.663, 10.802], [6.43, 6.566, 7.673], [2.54, 3.073, 12.053], [1.25, 0.537, 7.558], [0.655, 1.933, 5.437], [3.642, 8.702, 6.883], [6.142, 5.999, 9.195], [3.323, 1.392, 16.11], [4.796, 6.284, 10.099], [10.072, 1.273, 9.209], [3.329, 0.365, 12.713], [0.728, 7.141, 8.074], [2.274, 2.006, 9.512], [9.621, 7.134, 5.527], [8.644, 1.46, 8.412], [10.139, 5.967, 7.831], [3.02, 0.403, 5.765], [2.856, 4.679, 11.573], [7.622, 0.039, 12.833], [8.627, 7.673, 14.108], [7.652, 9.052, 12.156], [10.327, 7.418, 12.102], [10.013, 4.621, 14.602], [0.461, 9.756, 5.332], [7.377, 7.713, 13.044], [0.999, 1.764, 8.594], [3.912, 4.872, 10.358], [2.16, 6.698, 7.422], [0.911, 7.468, 9.653], [7.282, 1.135, 11.685], [4.944, 6.432, 6.958], [1.363, 0.512, 5.941], [7.842, 2.414, 9.444], [6.011, 7.597, 13.897], [7.773, 0.113, 8.186], [3.475, 0.913, 9.701], [8.379, 9.39, 6.015], [7.634, 6.349, 12.157], [7.14, 9.61, 7.072], [4.124, 10.233, 6.822], [3.674, 7.267, 7.594], [7.276, 3.804, 11.524], [10.28, 2.947, 6.422], [1.161, 7.208, 11.216], [10.191, 7.473, 13.718], [2.295, 9.912, 11.83], [8.008, 2.442, 11.054], [-0.226, 6.29, 17.954], [0.056, 8.493, 7.478], [9.87, 8.713, 6.026], [3.824, 1.879, 12.31], [0.904, 0.194, 12.077], [2.207, 8.278, 11.922], [3.367, 5.185, 13.055], [0.219, 6.041, 14.281], [5.239, 3.718, 19.189], [9.252, 5.818, 6.475], [8.962, 2.128, 6.96], [5.005, 6.837, 11.568], [7.505, 4.849, 12.713], [9.746, 4.379, 5.831], [3.961, 7.389, 9.189], [6.796, 8.162, 7.736], [7.65, 5.815, 6.88], [4.055, 0.388, 8.316], [0.745, 3.134, 7.738], [2.801, 10.093, 10.31], [4.871, 6.014, 22.005], [8.172, 1.033, 19.999], [5.83, 3.76, 15.457], [8.454, 5.232, 17.673], [4.87, 2.13, 23.478], [6.51, 7.759, 19.249], [3.121, 3.426, 23.108], [4.458, -0.336, 18.412], [1.371, 2.131, 23.481], [6.622, 8.678, 23.106], [10.121, -0.352, 21.72], [6.621, 2.177, 21.524], [6.803, 2.117, 15.506], [4.873, 7.383, 23.476], [4.871, 9.823, 23.53], [6.803, 0.981, 17.877], [3.119, 2.176, 21.524], [6.506, 0.19, 15.917], [3.121, 8.677, 23.106], [8.204, 8.828, 19.578], [6.619, 3.427, 23.108], [8.657, -0.021, 18.453], [5.126, 6.37, 19.804], [2.767, 1.017, 17.572], [3.121, -0.351, 21.716], [9.949, 1.496, 18.034], [8.369, 6.013, 22.006], [10.124, 7.427, 21.52], [4.507, 0.262, 16.098], [8.276, 6.23, 19.665], [10.121, 8.674, 23.107], [-0.044, 9.43, 18.798], [3.122, 4.899, 21.719], [2.08, 4.828, 16.164], [4.831, 8.79, 19.844], [1.37, 6.013, 22.004], [4.035, 2.911, 16.12], [2.998, 6.739, 17.17], [8.736, 4.373, 13.638], [8.371, 7.382, 23.477], [8.37, 9.824, 23.535], [6.61, 2.266, 19.422], [4.975, 1.015, 19.84], [1.771, 1.033, 19.939], [10.122, 2.174, 21.526], [0.032, 1.628, 13.045], [9.927, 7.585, 19.463], [1.362, 5.137, 18.1], [1.379, 6.567, 19.793], [4.872, 0.764, 22.006], [3.122, 7.426, 21.522], [1.371, 4.572, 23.531], [4.87, 4.573, 23.533], [2.753, 3.679, 14.511], [1.371, 0.763, 22.008], [8.372, 2.132, 23.481], [9.976, 8.121, 16.286], [8.421, 3.316, 18.646], [8.367, 4.573, 23.534], [6.62, 4.899, 21.718], [2.73, 9.093, 18.56], [6.624, 7.428, 21.521], [1.37, 7.381, 23.475], [6.623, -0.349, 21.718], [1.372, 9.822, 23.534], [3.356, 7.3, 19.355], [10.12, 3.427, 23.11], [2.988, 2.942, 19.234], [7.954, 7.289, 17.236], [3.25, 5.125, 18.94], [8.373, 0.764, 22.009], [10.119, 4.899, 21.72], [1.572, 5.619, 11.313], [1.031, 9.964, 16.264], [0.607, 3.472, 14.121], [3.923, 3.96, 19.157], [5.878, 9.0, 17.628], [0.253, 3.645, 18.604], [3.17, 5.781, 16.247], [2.655, 2.029, 20.131], [8.663, 8.279, 16.603], [6.188, 4.818, 13.695], [4.472, 2.668, 13.548], [9.716, 2.762, 18.463], [1.377, 10.36, 18.059], [2.266, 1.716, 14.919], [6.528, -0.099, 13.985], [9.547, 4.51, 16.126], [0.381, 8.986, 15.672], [0.589, 8.68, 14.333], [4.925, 6.257, 13.329], [8.209, 9.609, 16.53]]}, "run_times": ["melt and quench of 2 cells with the learned potential PET-MAD, 64 runs (164 atoms): 2,203 to 5,410 s each on 4 vCPUs (AMD EPYC, Intel Xeon).", "r²SCAN relaxation, 128 runs (164 atoms): 99 to 746 s each on 16 vCPUs (AMD EPYC, Intel Xeon).", "HSE06 single point, 4 runs (164 atoms): 382 to 985 s each on 16 vCPUs (AMD EPYC, Intel Xeon)."]}